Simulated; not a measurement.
{"formula": "Ca8N4S", "space_group": "F-43m", "property": "elastic stiffness", "method": {"name": "r²SCAN, from the stresses under strains of about 1% with the atoms relaxed, at 0 K", "program": "dft", "known_error": "In our tests of r²SCAN on semiconductors and insulators without moments, the bulk modulus was typically 6% from the measured one (167 crystals), and the shear modulus 4%, mostly too high (57)."}, "notes": ["The constants are the independent ones, in Voigt's notation.", "The first three moduli are a polycrystal's, as Hill's means of Reuss's and Voigt's bounds, and they give the sound speeds and the Debye temperature. The hydrostatic bulk modulus is a single crystal's, in the limit of zero pressure. The minimum conductivity is Cahill's estimate of what vibrations alone would carry in the same solid fully disordered, at high temperature, and isn't the crystal's.", "An elastically stable crystal can still have unstable vibrations."], "caution": "Some of these results are doubtful; see the notes after them.", "structure": {"cell": {"a": 10.53}, "sites": [["Ca", "16e", 0.1445, 0.1445, 0.1445], ["Ca", "16e", 0.6082, 0.6082, 0.6082], ["N", "16e", 0.376, 0.376, 0.376], ["S", "4a", 0, 0, 0]], "relaxed_in": "r²SCAN", "starting_structure": "a calculated one from the Alexandria database"}, "values": {"bulk_modulus_GPa": 54.5, "shear_modulus_GPa": 16.0, "young_modulus_GPa": 43.8, "poisson_ratio": 0.37, "elastically_stable": true, "elastic_constants_GPa": {"C11": 63.7, "C12": 49.9, "C44": 27.8}, "density_g_per_cm3": 2.33, "hydrostatic_bulk_modulus_GPa": 54.5, "bulk_modulus_bounds_GPa": [54.5, 54.5], "shear_modulus_bounds_GPa": [12.6, 19.4], "universal_anisotropy_index": 2.7, "bulk_over_shear_modulus": 3.4, "young_moduli_along_x_y_z_GPa": [19.9, 19.9, 19.9], "linear_compressibilities_along_x_y_z_per_TPa": [6.12, 6.12, 6.12], "longitudinal_sound_speed_km_per_s": 5.71, "transverse_sound_speed_km_per_s": 2.63, "mean_sound_speed_km_per_s": 2.96, "debye_temperature_K": 312, "minimum_lattice_thermal_conductivity_W_per_m_K": 0.77}, "ground_state": {"method": "r²SCAN", "program": "dft", "energy_above_hull_meV_per_atom": 55, "magnetic_order": "none"}, "notes_on_the_results": {"notes": ["The crystal is so anisotropic that its polycrystal's shear modulus, and what follows from that, is only a rough guide.", "The remaining notes are on the crystal's structure and ground state.", "At its size, the gap in r²SCAN is typically 20 to 40% too narrow, by our tests, and can be under half the real one."]}, "run_times": {"this_property": ["r²SCAN relaxation in a fixed cell for the elastic constants, 2 runs (13 atoms, 4×4×4 k-mesh, 4 steps): 12 s each on 16 vCPUs (AMD EPYC).", "r²SCAN relaxation in a fixed cell for the elastic constants (13 atoms, 4×4×4 k-mesh, 1 step): 12 s on 4 vCPUs (AMD EPYC).", "Together these used 7.2 vCPU-minutes."]}}